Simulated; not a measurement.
{"material": "TiRh₃ on SiGe(110)", "family": "metallic compounds on silicon and germanium", "design": {"semiconductor": "SiGe", "face": "(110)", "contact": "TiRh3"}, "name": "TiRh₃ on SiGe(110)", "semiconductor": "SiGe", "semiconductor_face": "(110)", "contact": "TiRh3", "contact_structure": "relaxed from COD 1537861", "contact_space_group": "Pm-3m", "spin": "none, so any magnetic order is left out", "terminating_element": null, "segregated_element": null, "method": "Periodic cells of alternating semiconductor and contact, each with two interfaces and its own orientation of the contact, which takes the strain. The learned potential PET-MAD chose each cell's endings and arrangement. Our DFT code then relaxed all but the semiconductor's middle in r²SCAN (PAW, 480 eV). A barrier joins r²SCAN's Fermi level to the bulk's HSE06 band edges through the electrostatic potential in that middle, with spin–orbit coupling in the valence edge. It and the interface energy are means of the cell's two interfaces. The interface energy is against the bulk semiconductor and the strained contact, whose strain energy is the learned potential's, at the chemical potentials given, which are in the middle of any range that is left free, and against the pure element for any added atoms. That with no reservoir has each cell at the potentials that favour it least, of those that the two crystals allow. A relaxation has settled once its forces are under 0.12 eV/Å and the next step promises under 0.03 eV, or once they are under 0.35 eV/Å and two steps have gained under 0.03 eV.", "check_against_measurements": {"summary": "This method failed its comparison with measurements on such contacts. Against published barriers of 12 compound contacts on Si and Ge, half of them sputtered nitrides and most with one reading, it was 0.30 eV off (root mean square). The difference between two contacts was 0.36 eV off, which is worse than the 0.26 eV of predicting none, and had the right sign in only 7 of 18 pairs that differ by 0.2 eV or more. Three of the nitrides, including the worst miss, had an amorphous layer at the interface, which the calculation lacks, but it fails without them too. SiGe and interface energies are unchecked. So these values are this method's, and aren't known to be a real contact's.", "properties": {}}, "notes": ["every interface is clean and at 0 K; the search lets the outer 3 to 4 Å of each crystal mix, which for a reactive metal can take up most or all of the contact, as that may be only 11 Å thick", "the search is short and can miss the lowest arrangement, and the barriers have no image lowering or band bending", "the k-mesh is shifted to leave out the zone's centre, so states at a band's very edge aren't sampled; a negative barrier means that the Fermi level lies in the band, and its size is rough", "VASP supplied the band edges' small steps from the k-mesh to the true extrema, and the spin–orbit shift", "SiGe is an ordered crystal, which stands for the alloy with equal parts"], "caution": "Some of these results are doubtful; see the notes after them.", "electron_barrier_eV": 0.71, "hole_barrier_eV": 0.32, "hse06_band_gap_eV": 1.03, "interface_energy_J_per_m2": -0.86, "interface_energy_with_no_reservoir_J_per_m2": -0.53, "values_are": "means over the cells", "cells_without_a_result": 0, "barrier_standard_error_eV": 0.1, "barrier_standard_error_is": "from the 0.14 eV by which such a contact's cells usually scatter", "chemical_potentials_against_the_elements_eV": {"Si": 0.01, "Ge": 0.01, "Ti": -1.36, "Rh": -0.45}, "cells": [{"contact_face": "(110)", "contact_strains_percent": [2.6, 2.6], "area_angstrom2": 65.2, "formula": "Ge42Rh52Si42Ti15", "electron_barrier_eV": 0.79, "hole_barrier_eV": 0.24, "interface_energy_J_per_m2": -0.85, "depth_of_the_deepest_atom_whose_bonding_differs_from_the_bulks_angstrom": 4.0, "k_mesh": [4, 4, 1], "largest_force_eV_per_angstrom": 0.097, "relaxation_settled": true, "thickest_mixed_layer_angstrom": 3.5, "contact_atoms": 67, "contact_atoms_over_3.6_angstrom_from_the_semiconductors": 31, "structure_from_the_learned_potential": {"lattice_angstrom": [[3.921, 5.545, 0.0], [-7.841, 5.545, 0.0], [-0.633, 3.03, 40.758]], "species": ["Rh", "Rh", "Rh", "Rh", "Rh", "Rh", "Ti", "Ti", "Ti", "Rh", "Rh", "Rh", "Si", "Si", "Ge", "Rh", "Rh", "Rh", "Ge", "Rh", "Ge", "Si", "Rh", "Rh", "Si", "Ge", "Ge", "Rh", "Ge", "Si", "Ge", "Si", "Si", "Ge", "Ge", "Si", "Si", "Ge", "Si", "Ge", "Si", "Ge", "Si", "Ge", "Si", "Si", "Si", "Ge", "Ge", "Ge", "Si", "Si", "Si", "Ge", "Ge", "Ge", "Si", "Si", "Si", "Ge", "Ge", "Ge", "Si", "Si", "Si", "Ge", "Ge", "Ge", "Si", "Si", "Si", "Ge", "Ge", "Ge", "Si", "Si", "Si", "Ge", "Ge", "Ge", "Si", "Si", "Si", "Ge", "Ge", "Ge", "Ge", "Ge", "Ge", "Si", "Si", "Si", "Ge", "Ge", "Si", "Si", "Rh", "Rh", "Rh", "Si", "Rh", "Rh", "Ge", "Rh", "Ge", "Ge", "Si", "Si", "Si", "Rh", "Rh", "Rh", "Ti", "Ti", "Ti", "Rh", "Rh", "Rh", "Rh", "Rh", "Rh", "Ti", "Ti", "Ti", "Rh", "Rh", "Rh", "Rh", "Rh", "Rh", "Rh", "Rh", "Rh", "Ti", "Ti", "Ti", "Rh", "Rh", "Rh", "Rh", "Rh", "Rh", "Rh", "Rh", "Rh", "Ti", "Ti", "Ti", "Rh", "Rh", "Rh"], "cartesian_positions_angstrom": [[1.062, 5.644, -17.9], [-5.475, 7.448, -17.91], [-0.217, 0.952, -17.903], [-1.58, 4.761, -17.875], [-4.161, 3.772, -17.889], [-2.834, 8.365, -17.845], [-6.11, 5.123, -16.851], [0.328, 3.442, -16.699], [-0.834, 6.9, -16.663], [-2.147, 2.394, -16.643], [-4.882, 9.715, -16.476], [-3.633, 6.201, -16.143], [-3.746, 3.843, -15.572], [-5.638, 7.447, -15.547], [-2.885, 8.54, -15.343], [1.184, 5.822, -15.193], [-1.509, 4.713, -15.182], [0.095, 0.858, -15.151], [-1.397, 2.456, -14.183], [-5.436, 4.79, -14.123], [2.686, 4.474, -14.012], [-3.032, 5.694, -13.706], [-4.399, 7.586, -13.558], [0.055, 7.987, -13.508], [-0.302, 5.681, -13.447], [-6.746, 6.491, -12.903], [-2.103, 8.03, -12.219], [-3.744, 9.854, -12.082], [-3.744, 4.386, -11.831], [-1.997, 2.716, -11.761], [-0.009, 4.14, -11.623], [-5.709, 8.476, -11.613], [-3.861, 11.008, -10.033], [-1.967, 6.941, -9.89], [2.001, 6.847, -9.824], [-3.96, 5.592, -9.777], [-0.018, 5.548, -9.721], [-5.906, 6.979, -9.715], [-1.984, 8.315, -7.912], [-3.906, 9.747, -7.928], [-1.943, 2.738, -7.877], [-3.914, 4.124, -7.869], [-5.858, 8.349, -7.789], [-0.003, 4.153, -7.783], [-3.914, 5.527, -5.9], [-7.832, 5.534, -5.914], [-0.011, 5.562, -5.859], [-1.97, 6.948, -5.909], [-5.87, 6.924, -5.866], [1.968, 6.927, -5.888], [-1.96, 8.317, -3.921], [-5.881, 8.317, -3.921], [-1.96, 2.772, -3.921], [-3.921, 4.158, -3.921], [-3.921, 9.703, -3.921], [0.0, 4.158, -3.921], [-3.921, 5.545, -1.96], [0.0, 0.0, -1.96], [0.0, 5.545, -1.96], [-1.96, 6.931, -1.96], [-5.881, 6.931, -1.96], [1.96, 6.931, -1.96], [-1.96, 8.317, 0.0], [-5.881, 8.317, 0.0], [-1.96, 2.772, 0.0], [-3.921, 4.158, 0.0], [-3.921, 9.703, 0.0], [0.0, 4.158, 0.0], [-3.921, 5.545, 1.96], [-7.841, 5.545, 1.96], [0.0, 5.545, 1.96], [-1.96, 6.931, 1.96], [-5.881, 6.931, 1.96], [1.96, 6.931, 1.96], [-1.96, 8.317, 3.921], [1.96, 2.772, 3.921], [-1.96, 2.772, 3.921], [-3.921, 4.158, 3.921], [-3.921, 9.703, 3.921], [0.0, 4.158, 3.921], [-3.955, 5.56, 5.901], [-7.819, 5.583, 5.874], [-0.016, 5.567, 5.816], [-1.988, 6.941, 5.918], [-5.873, 6.987, 5.948], [1.971, 6.902, 5.859], [0.024, 4.05, 7.62], [-3.872, 3.993, 7.731], [-4.005, 9.838, 7.869], [-2.138, 8.324, 7.928], [-5.838, 8.274, 8.031], [-1.89, 2.595, 7.928], [-0.039, 5.9, 9.205], [-3.288, 6.921, 9.585], [-2.735, 4.069, 9.898], [3.14, 5.208, 10.108], [1.722, 7.251, 10.071], [-5.56, 7.328, 10.234], [-0.951, 8.53, 10.127], [-5.913, 5.037, 10.305], [1.004, 4.496, 10.945], [-1.603, 5.778, 10.923], [-0.031, 2.294, 10.868], [-7.154, 5.813, 12.066], [-3.482, 3.163, 12.281], [-2.252, 7.708, 12.299], [-0.991, 4.135, 12.464], [-4.716, 6.8, 12.429], [2.365, 5.163, 12.638], [-1.51, 1.884, 13.166], [-2.976, 5.393, 13.344], [-4.092, 8.997, 13.376], [1.099, 2.677, 13.63], [-0.14, 6.331, 13.676], [-5.5, 4.502, 13.737], [-7.435, 5.912, 14.764], [-0.836, 4.077, 14.802], [1.737, 4.968, 14.848], [-3.493, 3.071, 14.81], [-2.114, 7.675, 14.821], [-4.846, 6.801, 14.837], [-4.123, 9.108, 16.172], [-1.517, 1.732, 16.18], [-2.836, 5.416, 16.172], [-5.46, 4.485, 16.183], [1.081, 2.65, 16.158], [-0.199, 6.341, 16.186], [-2.191, 7.714, 17.504], [-7.425, 5.878, 17.49], [-0.882, 4.028, 17.504], [-4.794, 6.805, 17.507], [1.748, 4.951, 17.523], [-3.478, 3.112, 17.495], [1.085, 2.64, 18.82], [-0.224, 6.344, 18.855], [-5.453, 4.491, 18.856], [-4.142, 9.11, 18.843], [-1.528, 1.721, 18.84], [-2.836, 5.413, 18.831], [-4.788, 6.799, 20.164], [1.733, 4.962, 20.174], [-3.491, 3.1, 20.17], [-7.413, 5.858, 20.186], [-0.879, 4.032, 20.176], [-2.186, 7.737, 20.18], [-1.515, 1.732, 21.503], [-2.816, 5.41, 21.459], [-4.154, 9.118, 21.512], [1.099, 2.627, 21.453], [-0.232, 6.344, 21.529], [-5.446, 4.505, 21.52]]}, "structure_relaxed_in_r2scan": {"lattice_angstrom": [[3.921, 5.545, 0.0], [-7.841, 5.545, 0.0], [-0.651, 3.051, 40.728]], "species": ["Rh", "Rh", "Rh", "Rh", "Rh", "Rh", "Ti", "Ti", "Ti", "Rh", "Rh", "Rh", "Si", "Si", "Ge", "Rh", "Rh", "Rh", "Ge", "Rh", "Ge", "Si", "Rh", "Rh", "Si", "Ge", "Ge", "Rh", "Ge", "Si", "Ge", "Si", "Si", "Ge", "Ge", "Si", "Si", "Ge", "Si", "Ge", "Si", "Ge", "Si", "Ge", "Si", "Si", "Si", "Ge", "Ge", "Ge", "Si", "Si", "Si", "Ge", "Ge", "Ge", "Si", "Si", "Si", "Ge", "Ge", "Ge", "Si", "Si", "Si", "Ge", "Ge", "Ge", "Si", "Si", "Si", "Ge", "Ge", "Ge", "Si", "Si", "Si", "Ge", "Ge", "Ge", "Si", "Si", "Si", "Ge", "Ge", "Ge", "Ge", "Ge", "Ge", "Si", "Si", "Si", "Ge", "Ge", "Si", "Si", "Rh", "Rh", "Rh", "Si", "Rh", "Rh", "Ge", "Rh", "Ge", "Ge", "Si", "Si", "Si", "Rh", "Rh", "Rh", "Ti", "Ti", "Ti", "Rh", "Rh", "Rh", "Rh", "Rh", "Rh", "Ti", "Ti", "Ti", "Rh", "Rh", "Rh", "Rh", "Rh", "Rh", "Rh", "Rh", "Rh", "Ti", "Ti", "Ti", "Rh", "Rh", "Rh", "Rh", "Rh", "Rh", "Rh", "Rh", "Rh", "Ti", "Ti", "Ti", "Rh", "Rh", "Rh"], "cartesian_positions_angstrom": [[1.076, 5.62, -17.857], [-5.445, 7.424, -17.891], [-0.192, 0.921, -17.875], [-1.551, 4.726, -17.864], [-4.139, 3.754, -17.874], [-2.82, 8.339, -17.838], [-6.119, 5.076, -16.818], [0.352, 3.379, -16.693], [-0.811, 6.901, -16.656], [-2.11, 2.361, -16.622], [-4.857, 9.685, -16.462], [-3.608, 6.15, -16.19], [-3.742, 3.812, -15.565], [-5.612, 7.406, -15.522], [-2.852, 8.479, -15.326], [1.173, 5.816, -15.142], [-1.492, 4.702, -15.206], [0.095, 0.813, -15.11], [-1.353, 2.462, -14.17], [-5.446, 4.792, -14.128], [2.699, 4.445, -14.014], [-3.01, 5.697, -13.732], [-4.385, 7.596, -13.516], [0.075, 7.987, -13.473], [-0.344, 5.676, -13.428], [-6.724, 6.523, -12.881], [-2.1, 8.004, -12.228], [-3.72, 9.857, -12.043], [-3.806, 4.409, -11.866], [-2.016, 2.757, -11.755], [-0.022, 4.156, -11.6], [-5.711, 8.5, -11.598], [-3.894, 11.038, -10.007], [-1.994, 6.96, -9.877], [1.974, 6.876, -9.83], [-3.984, 5.599, -9.774], [-0.034, 5.567, -9.7], [-5.927, 6.992, -9.707], [-1.996, 8.331, -7.891], [-3.919, 9.759, -7.918], [-1.954, 2.751, -7.869], [-3.925, 4.131, -7.866], [-5.873, 8.371, -7.777], [-0.02, 4.168, -7.774], [-3.922, 5.535, -5.898], [-7.839, 5.546, -5.906], [-0.015, 5.563, -5.852], [-1.972, 6.947, -5.904], [-5.876, 6.933, -5.866], [1.958, 6.933, -5.887], [-1.96, 8.317, -3.921], [-5.881, 8.317, -3.921], [-1.96, 2.772, -3.921], [-3.921, 4.158, -3.921], [-3.921, 9.703, -3.921], [0.0, 4.158, -3.921], [-3.921, 5.545, -1.96], [0.0, 0.0, -1.96], [0.0, 5.545, -1.96], [-1.96, 6.931, -1.96], [-5.881, 6.931, -1.96], [1.96, 6.931, -1.96], [-1.96, 8.317, 0.0], [-5.881, 8.317, 0.0], [-1.96, 2.772, 0.0], [-3.921, 4.158, 0.0], [-3.921, 9.703, 0.0], [0.0, 4.158, 0.0], [-3.921, 5.545, 1.96], [-7.841, 5.545, 1.96], [0.0, 5.545, 1.96], [-1.96, 6.931, 1.96], [-5.881, 6.931, 1.96], [1.96, 6.931, 1.96], [-1.96, 8.317, 3.921], [1.96, 2.772, 3.921], [-1.96, 2.772, 3.921], [-3.921, 4.158, 3.921], [-3.921, 9.703, 3.921], [0.0, 4.158, 3.921], [-3.959, 5.57, 5.886], [-7.821, 5.584, 5.867], [-0.008, 5.555, 5.8], [-1.977, 6.934, 5.908], [-5.878, 6.988, 5.95], [1.965, 6.905, 5.852], [0.05, 4.03, 7.592], [-3.878, 3.981, 7.712], [-4.009, 9.823, 7.858], [-2.133, 8.316, 7.902], [-5.83, 8.256, 8.045], [-1.89, 2.619, 7.923], [-0.01, 5.886, 9.177], [-3.234, 6.94, 9.58], [-2.721, 4.113, 9.916], [3.136, 5.226, 10.087], [1.722, 7.283, 10.082], [-5.523, 7.308, 10.271], [-0.913, 8.554, 10.094], [-5.878, 5.034, 10.355], [0.998, 4.526, 10.971], [-1.535, 5.789, 10.939], [-0.001, 2.306, 10.854], [-7.165, 5.825, 12.067], [-3.467, 3.187, 12.28], [-2.274, 7.731, 12.266], [-0.996, 4.108, 12.478], [-4.691, 6.78, 12.463], [2.38, 5.166, 12.648], [-1.517, 1.875, 13.188], [-2.937, 5.401, 13.378], [-4.095, 8.998, 13.372], [1.086, 2.632, 13.64], [-0.179, 6.336, 13.653], [-5.503, 4.494, 13.734], [-7.42, 5.886, 14.761], [-0.853, 4.059, 14.811], [1.731, 4.965, 14.834], [-3.502, 3.07, 14.796], [-2.13, 7.662, 14.795], [-4.835, 6.798, 14.841], [-4.14, 9.099, 16.207], [-1.528, 1.731, 16.212], [-2.844, 5.402, 16.213], [-5.464, 4.482, 16.175], [1.071, 2.643, 16.149], [-0.217, 6.322, 16.172], [-2.187, 7.704, 17.5], [-7.43, 5.869, 17.501], [-0.882, 4.016, 17.525], [-4.809, 6.797, 17.521], [1.737, 4.938, 17.524], [-3.498, 3.098, 17.504], [1.078, 2.629, 18.822], [-0.235, 6.34, 18.846], [-5.461, 4.482, 18.854], [-4.15, 9.104, 18.84], [-1.541, 1.712, 18.842], [-2.846, 5.398, 18.834], [-4.793, 6.795, 20.151], [1.716, 4.952, 20.154], [-3.493, 3.103, 20.178], [-7.419, 5.859, 20.172], [-0.883, 4.021, 20.176], [-2.185, 7.73, 20.162], [-1.528, 1.713, 21.48], [-2.812, 5.41, 21.445], [-4.147, 9.12, 21.477], [1.097, 2.62, 21.461], [-0.228, 6.335, 21.511], [-5.443, 4.506, 21.509]]}}, {"contact_face": "(110)", "contact_strains_percent": [2.6, 2.6], "area_angstrom2": 43.5, "formula": "Ge25Rh33Si25Ti10", "electron_barrier_eV": 0.63, "hole_barrier_eV": 0.41, "interface_energy_J_per_m2": -0.87, "k_mesh": [4, 4, 1], "largest_force_eV_per_angstrom": 0.06, "relaxation_settled": true, "thickest_mixed_layer_angstrom": 1.4, "contact_atoms": 43, "contact_atoms_over_3.6_angstrom_from_the_semiconductors": 20, "structure_from_the_learned_potential": {"lattice_angstrom": [[3.921, 5.545, 0.0], [-3.921, 5.545, 0.0], [-0.071, 4.625, 37.542]], "species": ["Rh", "Rh", "Rh", "Rh", "Ti", "Ti", "Rh", "Rh", "Si", "Ge", "Rh", "Rh", "Rh", "Ge", "Si", "Ge", "Si", "Si", "Si", "Ge", "Ge", "Si", "Si", "Ge", "Ge", "Si", "Si", "Ge", "Ge", "Si", "Si", "Ge", "Ge", "Si", "Si", "Ge", "Ge", "Si", "Si", "Ge", "Ge", "Si", "Si", "Ge", "Ge", "Si", "Si", "Ge", "Ge", "Si", "Si", "Ge", "Ge", "Ge", "Ge", "Si", "Si", "Ge", "Ge", "Rh", "Rh", "Rh", "Rh", "Si", "Si", "Rh", "Rh", "Ti", "Ti", "Rh", "Rh", "Rh", "Rh", "Ti", "Ti", "Rh", "Rh", "Rh", "Rh", "Rh", "Rh", "Ti", "Ti", "Rh", "Rh", "Rh", "Rh", "Rh", "Rh", "Ti", "Ti", "Rh", "Rh"], "cartesian_positions_angstrom": [[0.055, 4.142, -14.135], [0.079, 1.334, -14.121], [0.061, 9.687, -14.133], [0.04, 6.878, -14.107], [2.054, 5.543, -13.025], [-1.94, 5.538, -12.959], [2.015, 8.258, -12.796], [-1.906, 8.241, -12.708], [0.081, 9.157, -11.787], [0.021, 3.814, -11.671], [0.02, 1.309, -11.362], [0.112, 6.752, -11.349], [2.173, 4.744, -10.64], [-1.898, 7.598, -10.174], [-3.211, 5.124, -9.955], [2.02, 7.138, -9.944], [-0.766, 5.194, -9.827], [-1.946, 8.429, -7.918], [1.961, 8.247, -7.794], [0.066, 9.726, -7.828], [-0.054, 4.154, -7.795], [-3.887, 5.557, -5.882], [-0.031, 5.555, -5.871], [-1.957, 6.986, -5.935], [1.961, 6.875, -5.851], [-1.96, 8.317, -3.921], [-1.96, 2.772, -3.921], [0.0, 9.703, -3.921], [0.0, 4.158, -3.921], [0.0, 0.0, -1.96], [0.0, 5.545, -1.96], [-1.96, 6.931, -1.96], [1.96, 6.931, -1.96], [-1.96, 8.317, 0.0], [-1.96, 2.772, 0.0], [0.0, 9.703, 0.0], [0.0, 4.158, 0.0], [-3.921, 5.545, 1.96], [0.0, 5.545, 1.96], [-1.96, 6.931, 1.96], [1.96, 6.931, 1.96], [1.96, 2.772, 3.921], [-1.96, 2.772, 3.921], [0.0, 9.703, 3.921], [0.0, 4.158, 3.921], [-3.924, 5.52, 5.928], [-0.003, 5.52, 5.927], [-1.962, 6.909, 5.85], [1.959, 6.909, 5.85], [1.955, 2.802, 7.754], [-1.965, 2.802, 7.754], [-0.004, 4.174, 7.946], [-0.004, 9.718, 7.946], [-1.967, 6.963, 9.644], [1.955, 6.963, 9.644], [-0.009, 5.461, 10.025], [-0.009, -0.086, 10.026], [1.95, 2.934, 11.507], [-1.967, 2.934, 11.507], [1.95, 5.367, 11.575], [-1.97, 5.367, 11.575], [-0.01, 9.241, 12.722], [-0.01, 3.699, 12.726], [-0.009, 0.657, 12.965], [-0.009, 6.204, 12.965], [1.95, 7.372, 13.756], [-1.971, 7.372, 13.756], [-1.97, 4.565, 14.263], [1.953, 4.565, 14.263], [-0.011, 5.954, 15.342], [-0.012, 0.41, 15.344], [-0.011, 8.705, 15.363], [-0.011, 3.16, 15.365], [-1.97, 7.369, 16.713], [1.95, 7.37, 16.712], [1.95, 4.587, 16.755], [-1.971, 4.587, 16.755], [-0.013, 8.729, 18.045], [-0.009, 3.184, 18.044], [-0.009, 5.976, 18.055], [-0.013, 0.43, 18.058], [-1.973, 4.592, 19.384], [1.951, 4.592, 19.389], [-1.97, 7.36, 19.381], [1.95, 7.364, 19.382], [-0.004, 5.987, 20.724], [-0.019, 0.446, 20.73], [-0.008, 3.206, 20.713], [-0.016, 8.749, 20.72], [1.946, 7.358, 22.054], [-1.969, 7.361, 22.058], [-1.974, 4.594, 22.014], [1.952, 4.586, 22.062]]}, "structure_relaxed_in_r2scan": {"lattice_angstrom": [[3.921, 5.545, 0.0], [-3.921, 5.545, 0.0], [-0.061, 4.657, 37.52]], "species": ["Rh", "Rh", "Rh", "Rh", "Ti", "Ti", "Rh", "Rh", "Si", "Ge", "Rh", "Rh", "Rh", "Ge", "Si", "Ge", "Si", "Si", "Si", "Ge", "Ge", "Si", "Si", "Ge", "Ge", "Si", "Si", "Ge", "Ge", "Si", "Si", "Ge", "Ge", "Si", "Si", "Ge", "Ge", "Si", "Si", "Ge", "Ge", "Si", "Si", "Ge", "Ge", "Si", "Si", "Ge", "Ge", "Si", "Si", "Ge", "Ge", "Ge", "Ge", "Si", "Si", "Ge", "Ge", "Rh", "Rh", "Rh", "Rh", "Si", "Si", "Rh", "Rh", "Ti", "Ti", "Rh", "Rh", "Rh", "Rh", "Ti", "Ti", "Rh", "Rh", "Rh", "Rh", "Rh", "Rh", "Ti", "Ti", "Rh", "Rh", "Rh", "Rh", "Rh", "Rh", "Ti", "Ti", "Rh", "Rh"], "cartesian_positions_angstrom": [[0.058, 4.127, -14.138], [0.068, 1.331, -14.115], [0.049, 9.677, -14.139], [0.047, 6.87, -14.103], [2.049, 5.546, -13.024], [-1.94, 5.54, -12.996], [2.013, 8.25, -12.801], [-1.914, 8.212, -12.703], [0.077, 9.16, -11.825], [0.022, 3.834, -11.69], [0.016, 1.326, -11.359], [0.106, 6.748, -11.336], [2.222, 4.736, -10.64], [-1.898, 7.585, -10.154], [-3.213, 5.163, -9.937], [2.014, 7.126, -9.936], [-0.776, 5.212, -9.805], [-1.948, 8.42, -7.9], [1.958, 8.257, -7.774], [0.058, 9.74, -7.815], [-0.055, 4.164, -7.782], [-3.896, 5.558, -5.861], [-0.03, 5.555, -5.852], [-1.962, 6.977, -5.921], [1.955, 6.879, -5.843], [-1.96, 8.317, -3.921], [-1.96, 2.772, -3.921], [0.0, 9.703, -3.921], [0.0, 4.158, -3.921], [0.0, 0.0, -1.96], [0.0, 5.545, -1.96], [-1.96, 6.931, -1.96], [1.96, 6.931, -1.96], [-1.96, 8.317, 0.0], [-1.96, 2.772, 0.0], [0.0, 9.703, 0.0], [0.0, 4.158, 0.0], [-3.921, 5.545, 1.96], [0.0, 5.545, 1.96], [-1.96, 6.931, 1.96], [1.96, 6.931, 1.96], [1.96, 2.772, 3.921], [-1.96, 2.772, 3.921], [0.0, 9.703, 3.921], [0.0, 4.158, 3.921], [-3.922, 5.511, 5.929], [-0.002, 5.511, 5.929], [-1.962, 6.898, 5.839], [1.959, 6.899, 5.839], [1.958, 2.778, 7.731], [-1.963, 2.778, 7.731], [-0.003, 4.158, 7.95], [-0.003, 9.702, 7.95], [-1.966, 6.942, 9.642], [1.956, 6.943, 9.643], [-0.005, 5.383, 10.08], [-0.004, -0.163, 10.08], [1.954, 2.952, 11.455], [-1.964, 2.953, 11.455], [1.956, 5.36, 11.563], [-1.965, 5.36, 11.564], [-0.005, 9.209, 12.719], [-0.005, 3.668, 12.722], [-0.006, 0.681, 12.956], [-0.006, 6.229, 12.956], [1.955, 7.4, 13.73], [-1.967, 7.4, 13.729], [-1.967, 4.581, 14.245], [1.955, 4.579, 14.243], [-0.005, 5.984, 15.32], [-0.007, 0.44, 15.32], [-0.005, 8.722, 15.351], [-0.006, 3.178, 15.352], [-1.966, 7.402, 16.728], [1.954, 7.401, 16.724], [1.954, 4.617, 16.72], [-1.967, 4.619, 16.721], [-0.007, 8.76, 18.044], [-0.007, 3.214, 18.041], [-0.006, 5.994, 18.048], [-0.01, 0.448, 18.052], [-1.968, 4.606, 19.38], [1.954, 4.609, 19.38], [-1.966, 7.358, 19.356], [1.953, 7.362, 19.364], [-0.005, 6.003, 20.699], [-0.009, 0.458, 20.709], [0.0, 3.232, 20.674], [-0.014, 8.779, 20.684], [1.954, 7.383, 22.024], [-1.97, 7.386, 22.034], [-1.968, 4.606, 22.006], [1.955, 4.59, 22.037]]}}], "notes_on_the_results": {"notes": ["in 1 of its 2 cells the two crystals have mixed, so the interface isn't abrupt: the barrier there is that of the mixed layer found, and not of the contact's own crystal and face, and the interface energy includes the heat of that reaction, as far as this thin cell and short search let it go", "the search could add or remove atoms at the chemical potentials given, as if from a reservoir, and the interface energy includes what that gained; had the two crystals been their only source, with pure elements left over, the same cells would give −0.53 J/m², or less if those elements reacted in turn"]}, "run_times": ["structure search with the learned potential PET-MAD, 4 runs (93 to 203 atoms): 703 to 1,380 s each on 16 vCPUs (AMD EPYC, Intel Xeon).", "r²SCAN relaxation in our DFT code, 2 runs (93 to 151 atoms): 56 to 134 s each on 16 vCPUs (AMD EPYC).", "r²SCAN single point in our DFT code (151 atoms): 1,223 s on 16 vCPUs (AMD EPYC).", "r²SCAN single point in our DFT code (93 atoms): 135 s on 16 vCPUs (Intel Xeon)."]}